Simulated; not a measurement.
{"formula": "LiAcTh2N4", "space_group": "Cmcm", "property": "spin–orbit splittings at the band edges", "method": {"name": "r²SCAN with spin–orbit coupling", "program": "dft", "known_error": "In our tests on 11 semiconductors with no atom heavier than tellurium, r²SCAN's split-off energies were typically 5% under the measured ones (in Carrier and Wei, arXiv:cond-mat/0403409), while its gaps are usually too narrow, and its spin splittings have had only one test against measurement (Sakano et al., arXiv:1205.3005)."}, "notes": ["The bands, and so the gap, were made self-consistent with spin–orbit coupling, with no atom moved.", "The crystal has an inversion, which with time reversal keeps every level twofold, so no band's spins are split.", "Coordinates of k are in the reciprocal axes of the conventional cell.", "The remaining notes are on the crystal's structure and ground state.", "With spin–orbit coupling a gap in r²SCAN is usually too narrow, so it needn't be nearer the real one than the gap without."], "values": {"r²SCAN_gap_without_the_coupling_eV": 0.87, "r²SCAN_gap_with_the_coupling_eV": 0.58, "valence_top_at": "zone-boundary point k = (0.5, 0.5, 0)", "conduction_bottom_at": "zone-boundary point k = (0, 1, 0)", "valence_spin_splitting_meV": 0, "valence_spin_splitting_coefficient_α_eV_Å": 0, "conduction_spin_splitting_meV": 0, "conduction_spin_splitting_coefficient_α_eV_Å": 0}, "structure": {"cell": {"a": 3.69, "b": 11.975, "c": 11.966}, "sites": [["Li", "4c", 0, 0.1666, 0.25], ["Ac", "4c", 0, 0.8982, 0.25], ["Th", "8f", 0, 0.3673, 0.5599], ["N", "4a", 0, 0, 0], ["N", "4c", 0, 0.5548, 0.25], ["N", "8f", 0, 0.2594, 0.1117]], "relaxed_in": "r²SCAN", "starting_structure": "a calculated one from the Alexandria database"}, "ground_state": {"method": "r²SCAN", "program": "dft", "energy_above_hull_meV_per_atom": 0, "magnetic_order": "none"}, "notes_on_the_results": {"notes": ["Without the coupling, the valence edge at the zone-boundary point k = (0.5, 0.5, 0) has three levels within 249 meV. With it, the second pair of levels there lies 188 meV lower than the first, and the third 555 meV lower. The closest fit to one threefold level has a split-off energy of 425 meV. That doesn't count as a value, since without the coupling another level lies only 45 meV beyond them, and may be among those pairs.", "Without the coupling, the conduction edge isn't a threefold level that lies clear of the other bands, so it gets no split-off energy.", "The remaining notes are on the crystal's structure and ground state.", "At its size, the gap in r²SCAN is typically 20 to 40% too narrow, by our tests, and can be under half the real one."]}, "run_times": {"this_property": ["r²SCAN+SOC single point with band energies (16 atoms, 80 k-points, with a search for the band edges over many further k-points): 5.5 min on 16 vCPUs (Intel Xeon)."]}}